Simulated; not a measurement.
{"formula": "Cs3HgCd2F9", "space_group": "P-3m1", "property": "spin–orbit splittings at the band edges", "method": {"name": "r²SCAN with spin–orbit coupling", "program": "dft", "known_error": "In our tests on 11 semiconductors with no atom heavier than tellurium, r²SCAN's split-off energies were typically 5% under the measured ones (in Carrier and Wei, arXiv:cond-mat/0403409), while its gaps are usually too narrow, and its spin splittings have had only one test against measurement (Sakano et al., arXiv:1205.3005)."}, "notes": ["The bands, and so the gap, were made self-consistent with spin–orbit coupling, with no atom moved.", "The crystal has an inversion, which with time reversal keeps every level twofold, so no band's spins are split.", "The remaining notes are on the crystal's structure and ground state.", "The gap of a halide in r²SCAN is typically 25 to 35% too narrow, by our tests."], "structure": {"cell": {"a": 6.38, "c": 7.819}, "sites": [["Cs", "1a", 0, 0, 0], ["Cs", "2d", "1/3", "2/3", 0.3355], ["Hg", "1b", 0, 0, 0.5], ["Cd", "2d", "1/3", "2/3", 0.8386], ["F", "3e", 0.5, 0, 0], ["F", "6i", 0.1698, 0.8302, 0.6714]], "relaxed_in": "r²SCAN", "starting_structure": "a calculated one from the Alexandria database"}, "values": {"r²SCAN_gap_without_the_coupling_eV": 2.82, "r²SCAN_gap_with_the_coupling_eV": 2.76, "valence_top_at": "A", "conduction_bottom_at": "Γ", "valence_spin_splitting_meV": 0, "valence_spin_splitting_coefficient_α_eV_Å": 0, "conduction_spin_splitting_meV": 0, "conduction_spin_splitting_coefficient_α_eV_Å": 0}, "ground_state": {"method": "r²SCAN", "program": "dft", "energy_above_hull_meV_per_atom": 0, "magnetic_order": "none"}, "notes_on_the_results": {"notes": ["Without the coupling, neither edge is a threefold level that lies clear of the other bands, so no split-off energy is given."]}, "run_times": {"this_property": ["r²SCAN+SOC single point with band energies (15 atoms, 36 k-points, with a search for the band edges over many further k-points): 12 s on 16 vCPUs (AMD EPYC)."]}}